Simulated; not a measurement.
{"material": "amorphous SiO₂/largely crystalline HfO₂ with an oxide layer of 75% Dy and 25% Sc", "family": "dipole layers between amorphous silica and largely crystalline hafnia", "design": {"dopant": "Sc", "codopant": "Dy", "share": 75}, "added_cations_1e14_per_cm2": {"Dy": 5.44, "Sc": 1.81}, "method": "Learned potentials made this structure. NEP89 quenched the two films, and PET-MAD relaxed them, and then, with every mass set to 25 u, melted the middle of the stack at 5000 K, held it at 3200 K for 4.5 ps, cooled it to 1400 K in 9 ps and then to 100 K, and relaxed it. r²SCAN in our DFT code at 500 eV (PAW, Γ point, dipole correction) then relaxed it for up to 12 steps, towards 0.12 eV/Å. Atoms tagged 0 stayed where the potentials put them, and those tagged 2 moved as one body. The undoped stacks' and crystalline oxides' values were calculated beforehand in our DFT code, with the same PAW files. A threshold shift is the vacuum step of a blank, which is the same stack with a layer of HfO₂, less this stack's. The learned potential is poor for open 4f shells, so it melted Y in place of Dy, and only the DFT relaxation tells the two apart. There Dy is trivalent, with its 4f electrons held in the core, so their levels are left out of the gap.", "check_against_measurements": "This method missed its check: for six elements, differences between mean shifts were 0.32 V off, where 0.25 was allowed and predicting no change gives 0.44. That supports a large change's direction, and not its size. The other quantities are unchecked. Measured with Dy alone, in other stacks: about −0.25 V from a 1 nm cap, of which an unknown share reached the interface (Van Elshocht et al., Journal of Vacuum Science and Technology B 27, 209, 2009). Measured with Sc alone, in other stacks: −0.05 V for a whole film of its oxide, with fixed charge taken out (Adachi et al., ECS Transactions 11(4), 157, 2007).", "limits": "There is no silicon channel, gate metal or fixed charge, and the layer was put at the interface by hand. The potentials have no explicit long-range electrostatics. PET-MAD's energies favour large dipoles more than r²SCAN's do, so it probably exaggerates differences between layers. The slab's free faces can set its gap. The melt's height is fixed by an assumed volume for each oxide, which the added thickness mostly repeats.", "note": "This is one small glass. Its step scatters from glass to glass by 0.6 to 1.2 V, depending on the layer, so only the mean of many is a prediction. A state's shares are as our DFT code divides it among the atoms, and another division would give other shares.", "caution": "Some of these results are doubtful; see the notes after them.", "zero_of_the_shifts": "The blank only adds HfO₂ to HfO₂, which should shift nothing, yet its vacuum step lies 0.26 ± 0.05 V from that of the stack with no layer, for an unknown cause. So the zero of these shifts is unsure by about that much, and those from the blank were mostly more negative than the measured ones.", "threshold_shift_of_all_cells_V": {"mean": -0.432, "standard_error": 0.078, "cells": 127, "mean_from_the_stack_with_no_layer": -0.169}, "r2SCAN": {"vacuum_step_hafnia_less_silica_eV": -1.214, "slab_gap_eV": 4.08, "highest_filled_state_shares": {"Si": 0.0, "O": 0.95, "Hf": 0.04, "Sc": 0.0, "Dy": 0.0}, "lowest_empty_state_shares": {"Si": 0.0, "O": 0.33, "Hf": 0.37, "Sc": 0.29, "Dy": 0.01}, "threshold_shift_V": -0.179, "largest_force_left_eV_per_angstrom": 0.124, "dopants": {"Dy": {"effective_coordination_number": 5.16, "oxygen_bond_angstrom": 2.255, "share_of_its_oxygens_on_Si": 0.46, "share_of_its_oxygens_on_Hf": 0.58}, "Sc": {"effective_coordination_number": 4.73, "oxygen_bond_angstrom": 2.065, "share_of_its_oxygens_on_Si": 0.4, "share_of_its_oxygens_on_Hf": 0.7}}, "Si_O_Si_bridges": 41, "oxygens_on_one_Si": 14, "O_O_bonds": 0}, "structure_from_the_learned_potentials": {"cell_angstrom": [10.5, 10.5, 29.0], "elements": "Si O O O O O O O O O Si Si O Si O O O O O Si O O Si Si Si O O Si O O O O O Si Si Si Si O O O Si O Si O O Si O Si O O O O O O O Si Si O O Si O Si Si O O Si O O O O O Si Hf Hf O Hf Hf O O O Hf O Hf O O O O O O O O O O O Hf Hf O O O O O O O O O O O Hf O O O Hf O Hf Hf O Hf O O Hf O Hf Hf O O Hf O O Hf O O Hf Hf O Hf O O O Hf O Hf O O Hf O O O Sc O O Dy O O O Dy Dy O Dy O Dy Dy O O Sc", "tags": "01001000000011111010000110011010001111010101011010101011001001100001111011121212221222222221112211222112122112121211121212221112211121211112122111111111111111111111", "positions_angstrom": [[1.001, 0.464, 6.454], [9.239, 8.457, 12.386], [0.733, 9.462, 5.827], [10.414, 1.648, 6.112], [0.788, 9.94, 12.967], [9.079, 9.995, 8.791], [3.467, 5.588, 7.666], [7.79, 6.24, 5.466], [2.524, 7.428, 5.841], [0.857, 7.606, 7.779], [3.625, 1.691, 6.918], [9.263, 5.832, 6.048], [8.418, 1.08, 12.74], [3.62, 0.123, 13.968], [6.02, 2.242, 12.488], [8.184, 3.611, 12.48], [7.021, 5.769, 12.518], [1.061, 4.887, 8.015], [0.068, 1.213, 10.533], [0.24, 6.236, 8.409], [2.949, 3.075, 7.404], [9.174, 3.035, 8.145], [0.988, 7.881, 6.176], [8.143, 5.033, 11.602], [3.005, 4.567, 11.418], [4.939, 6.402, 5.518], [7.831, 2.153, 6.088], [6.488, 8.207, 16.134], [0.23, 6.337, 9.986], [4.55, 7.909, 7.598], [4.778, 1.745, 10.296], [6.599, 3.22, 8.145], [0.977, 0.293, 8.06], [2.572, 4.368, 8.278], [7.563, 2.135, 11.938], [0.05, 0.015, 9.446], [0.501, 6.043, 11.536], [7.248, 9.087, 10.646], [10.41, 6.859, 5.456], [5.673, 8.195, 12.454], [3.802, 6.824, 6.633], [7.737, 2.28, 10.338], [9.294, 2.764, 6.522], [7.994, 4.769, 10.019], [5.089, 1.95, 6.25], [5.724, 8.503, 10.88], [2.973, 4.239, 9.826], [7.906, 3.385, 9.123], [1.409, 4.746, 11.824], [3.947, 0.714, 8.151], [3.838, 0.63, 12.443], [9.305, 6.053, 7.673], [0.483, 9.205, 10.377], [6.349, 5.993, 7.628], [1.106, 7.39, 12.207], [4.522, 1.966, 11.86], [7.565, 9.588, 9.122], [6.233, 4.165, 5.691], [3.775, 5.838, 11.948], [6.339, 5.727, 6.021], [6.504, 0.295, 8.896], [4.957, 0.435, 9.362], [0.253, 8.81, 11.944], [2.498, 0.951, 6.006], [7.126, 8.416, 8.103], [6.422, 2.822, 6.558], [9.533, 4.225, 5.796], [9.512, 5.719, 12.076], [5.635, 7.184, 9.924], [3.532, 3.201, 12.148], [4.669, 9.589, 10.256], [5.906, 7.376, 8.333], [1.758, 0.19, 19.208], [7.116, 3.292, 17.369], [8.283, 6.305, 14.757], [8.833, 7.01, 23.115], [5.51, 5.704, 19.569], [1.829, 8.264, 21.531], [2.987, 5.974, 15.138], [1.833, 0.289, 21.726], [3.582, 9.676, 22.015], [5.332, 8.264, 21.533], [1.806, 4.37, 15.61], [0.085, 5.86, 23.539], [3.582, 3.053, 23.486], [8.832, 5.537, 21.729], [0.082, 8.3, 23.488], [5.33, 3.013, 21.529], [7.078, 3.052, 23.485], [7.082, 8.302, 23.49], [3.583, 0.613, 23.539], [0.082, 4.516, 19.803], [7.082, 4.471, 19.99], [3.665, 3.573, 15.787], [3.582, 4.425, 22.014], [0.082, 9.674, 22.017], [9.782, 7.03, 18.565], [8.06, 2.946, 15.365], [0.083, 3.051, 23.484], [7.081, 0.612, 23.544], [1.833, 3.014, 21.53], [7.152, 9.735, 19.921], [1.353, 2.757, 17.0], [3.583, 5.862, 23.542], [5.849, 1.819, 16.87], [8.831, 8.264, 21.533], [5.334, 0.288, 21.725], [9.437, 6.577, 16.483], [7.163, 7.001, 19.593], [5.331, 5.539, 21.726], [3.726, 4.38, 19.956], [7.082, 9.675, 22.019], [5.388, 4.225, 18.139], [1.834, 7.009, 23.113], [8.921, 1.251, 19.309], [9.007, 2.51, 17.742], [4.378, 5.436, 16.584], [8.831, 0.288, 21.73], [8.18, 5.066, 17.618], [5.333, 1.76, 23.113], [10.4, 4.849, 16.171], [8.832, 1.76, 23.114], [5.332, 7.01, 23.115], [7.08, 5.863, 23.539], [3.217, 1.929, 18.879], [8.659, 8.672, 19.054], [2.003, 10.353, 17.318], [0.083, 0.612, 23.54], [1.833, 1.761, 23.113], [0.154, 7.859, 15.794], [10.396, 9.76, 19.826], [1.796, 3.58, 18.967], [7.081, 4.426, 22.014], [2.486, 4.952, 17.603], [0.083, 4.425, 22.014], [4.682, 6.86, 18.204], [0.491, 1.792, 19.367], [7.749, 7.783, 17.1], [8.816, 5.495, 19.427], [1.835, 5.539, 21.723], [7.419, 4.619, 14.358], [3.578, 8.303, 23.485], [8.831, 3.014, 21.531], [10.075, 2.523, 15.972], [5.801, 9.431, 16.97], [2.433, 0.966, 14.692], [0.647, 3.158, 14.332], [5.057, 2.611, 19.54], [8.725, 10.341, 17.932], [5.419, 7.107, 15.535], [5.292, 8.902, 19.063], [3.505, 9.801, 19.855], [6.075, 4.568, 15.706], [3.137, 9.09, 14.145], [3.6, 1.564, 16.52], [6.984, 0.547, 15.513], [7.19, 8.929, 14.82], [3.961, 7.194, 13.601], [6.99, 2.044, 19.191], [1.053, 9.705, 15.336], [0.119, 1.464, 12.768], [9.936, 0.747, 15.191], [4.953, 0.508, 14.795], [7.688, 7.777, 13.227]]}, "structure_after_r2SCAN": {"cell_angstrom": [10.5, 10.5, 29.0], "elements": "Si O O O O O O O O O Si Si O Si O O O O O Si O O Si Si Si O O Si O O O O O Si Si Si Si O O O Si O Si O O Si O Si O O O O O O O Si Si O O Si O Si Si O O Si O O O O O Si Hf Hf O Hf Hf O O O Hf O Hf O O O O O O O O O O O Hf Hf O O O O O O O O O O O Hf O O O Hf O Hf Hf O Hf O O Hf O Hf Hf O O Hf O O Hf O O Hf Hf O Hf O O O Hf O Hf O O Hf O O O Sc O O Dy O O O Dy Dy O Dy O Dy Dy O O Sc", "tags": "01001000000011111010000110011010001111010101011010101011001001100001111011121212221222222221112211222112122112121211121212221112211121211112122111111111111111111111", "positions_angstrom": [[1.001, 0.464, 6.454], [9.178, 8.261, 12.138], [0.733, 9.462, 5.827], [10.414, 1.648, 6.112], [0.54, 9.894, 12.909], [9.079, 9.995, 8.791], [3.467, 5.588, 7.666], [7.79, 6.24, 5.466], [2.524, 7.428, 5.841], [0.857, 7.606, 7.779], [3.625, 1.691, 6.918], [9.263, 5.832, 6.048], [8.402, 1.236, 12.792], [3.28, 0.209, 13.688], [5.966, 1.836, 12.488], [7.702, 3.728, 12.399], [7.077, 6.039, 12.354], [1.061, 4.887, 8.015], [0.054, 1.198, 10.523], [0.24, 6.236, 8.409], [2.949, 3.075, 7.404], [9.174, 3.035, 8.145], [0.988, 7.881, 6.176], [8.085, 5.11, 11.521], [3.096, 4.641, 11.377], [4.939, 6.402, 5.518], [7.831, 2.153, 6.088], [6.321, 8.508, 15.959], [0.188, 6.296, 9.994], [4.55, 7.909, 7.598], [4.827, 1.822, 10.22], [6.599, 3.22, 8.145], [0.977, 0.293, 8.06], [2.572, 4.368, 8.278], [7.485, 2.156, 11.902], [0.059, 0.006, 9.441], [0.498, 5.955, 11.536], [7.185, 9.124, 10.652], [10.41, 6.859, 5.456], [5.538, 8.331, 12.413], [3.802, 6.824, 6.633], [7.739, 2.277, 10.324], [9.294, 2.764, 6.522], [7.978, 4.797, 9.949], [5.089, 1.95, 6.25], [5.646, 8.546, 10.838], [3.002, 4.218, 9.812], [7.906, 3.385, 9.123], [1.511, 4.733, 11.822], [3.947, 0.714, 8.151], [3.49, 0.733, 12.16], [9.305, 6.053, 7.673], [0.519, 9.176, 10.32], [6.349, 5.993, 7.628], [1.063, 7.336, 12.19], [4.466, 1.957, 11.767], [7.565, 9.588, 9.122], [6.233, 4.165, 5.691], [3.803, 5.973, 11.822], [6.339, 5.727, 6.021], [6.504, 0.295, 8.896], [4.965, 0.469, 9.338], [0.186, 8.735, 11.857], [2.498, 0.951, 6.006], [7.126, 8.416, 8.103], [6.422, 2.822, 6.558], [9.533, 4.225, 5.796], [9.57, 5.397, 12.072], [5.61, 7.21, 9.915], [3.78, 3.354, 12.125], [4.615, 9.639, 10.216], [5.906, 7.376, 8.333], [1.627, 0.22, 18.988], [6.926, 3.323, 17.157], [8.09, 6.63, 14.622], [8.701, 6.995, 22.868], [5.399, 5.752, 19.337], [1.697, 8.249, 21.284], [2.821, 6.132, 15.001], [1.7, 0.275, 21.478], [3.45, 9.662, 21.768], [5.199, 8.25, 21.286], [1.605, 4.562, 15.495], [-0.047, 5.845, 23.292], [3.449, 3.038, 23.239], [8.7, 5.523, 21.482], [-0.05, 8.285, 23.24], [5.198, 2.999, 21.282], [6.946, 3.037, 23.238], [6.949, 8.288, 23.243], [3.451, 0.598, 23.292], [-0.076, 4.541, 19.57], [6.931, 4.425, 19.72], [3.438, 3.706, 15.599], [3.45, 4.41, 21.767], [-0.05, 9.66, 21.77], [9.594, 7.066, 18.371], [7.914, 3.092, 15.193], [-0.05, 3.037, 23.237], [6.949, 0.598, 23.297], [1.7, 3.0, 21.282], [7.001, 9.723, 19.699], [1.172, 2.889, 16.845], [3.45, 5.848, 23.295], [5.714, 1.98, 16.367], [8.699, 8.25, 21.286], [5.202, 0.274, 21.478], [9.232, 6.74, 16.322], [7.042, 6.968, 19.414], [5.199, 5.524, 21.479], [3.595, 4.389, 19.717], [6.949, 9.66, 21.772], [5.223, 4.304, 17.851], [1.701, 6.995, 22.866], [8.783, 1.46, 19.152], [8.867, 2.765, 17.654], [4.24, 5.578, 16.365], [8.699, 0.273, 21.483], [7.882, 5.21, 17.316], [5.2, 1.745, 22.866], [10.131, 4.983, 15.957], [8.7, 1.746, 22.867], [5.199, 6.995, 22.868], [6.948, 5.849, 23.292], [3.076, 1.987, 18.608], [8.588, 8.773, 18.904], [1.892, 10.463, 17.081], [-0.05, 0.598, 23.293], [1.701, 1.747, 22.866], [0.073, 7.892, 15.661], [10.419, 9.655, 19.636], [1.655, 3.651, 18.766], [6.948, 4.411, 21.767], [2.285, 5.089, 17.44], [-0.049, 4.411, 21.767], [4.547, 6.918, 18.011], [0.354, 1.82, 19.191], [7.577, 8.062, 16.95], [8.632, 5.497, 19.144], [1.702, 5.525, 21.476], [7.38, 4.851, 14.26], [3.446, 8.289, 23.238], [8.699, 2.999, 21.284], [9.905, 2.653, 15.829], [5.493, 9.617, 16.792], [2.107, 1.1, 14.37], [0.468, 3.295, 14.212], [4.858, 2.668, 19.304], [8.763, 10.496, 17.897], [5.297, 7.342, 15.357], [5.146, 8.958, 18.808], [3.369, 9.846, 19.625], [5.815, 4.769, 15.268], [2.861, 9.182, 13.935], [3.425, 1.67, 16.244], [6.708, 0.936, 14.738], [7.042, 9.244, 14.652], [3.829, 7.329, 13.497], [6.734, 2.041, 18.848], [0.859, 9.77, 15.23], [0.167, 1.508, 12.775], [9.852, 0.877, 15.062], [4.598, 0.611, 14.501], [7.562, 7.982, 13.096]]}, "notes_on_the_results": {"known_limit": "Where our DFT code holds a lanthanide's 4f shell in the core, it uses pslibrary's PAW files with an added f projector. That projector was set by agreement with VASP, so a repeat in VASP isn't wholly independent. "}, "run_times": ["melt and quench of 2 cells with the learned potential PET-MAD, 64 runs (164 atoms): 2,870 to 5,125 s each on 4 vCPUs (AMD EPYC).", "r²SCAN relaxation in our DFT code, 128 runs (164 atoms): 122 to 1,159 s each on 16 vCPUs (AMD EPYC, Intel Xeon).", "HSE06 single point in our DFT code, 4 runs (164 atoms): 461 to 818 s each on 16 vCPUs (AMD EPYC, Intel Xeon)."]}